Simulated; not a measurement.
{"formula": "ScPt", "space_group": "Pm-3m", "property": "relaxed structure and ground state", "method": {"name": "LAK", "program": "VASP 6.6.1", "in_general": "The crystal is relaxed with density functional theory in VASP, a plane-wave PAW code, using LAK, a meta-GGA functional, with spin. DFT starts from a learned potential's guess (PET-MAD or PET-OMat) where that lies near the starting structure, and from the starting structure too where the guess goes far. A few collinear magnetic orders are tried wherever a moment survives, and the relaxation keeps the starting symmetry unless such an order lowers it. All this is at 0 K, for perfectly ordered crystals, without zero-point energy, spin–orbit coupling, a Hubbard U or long-range dispersion forces. VASP gives the energies, forces and stresses, and our own optimiser moves the atoms and the cell, with the stress corrected for the finite cutoff."}, "values": {"volume_Å3_per_atom": 18.26, "density_g_per_cm3": 10.91, "formation_energy_eV_per_atom": -1.286, "band_gap_eV": 0.0, "magnetic_order": "none"}, "structure": {"cell": {"a": 3.318}, "sites": [["Sc", "1a", 0, 0, 0], ["Pt", "1b", 0.5, 0.5, 0.5]], "relaxed_in": "LAK", "starting_structure": "a measured one from the Crystallography Open Database", "before_relaxation": {"space_group": "Pm-3m", "cell": {"a": 3.268}, "sites": [["Sc", "1a", 0, 0, 0], ["Pt", "1b", 0.5, 0.5, 0.5]]}}, "measured": ["Measured at an unlisted temperature: a = 3.268 Å (Physical Review, Section A 137, 119, 1965; COD 1523662). The relaxed volume is 4.7% larger."], "notes_on_the_results": {"notes": ["Relaxed ScPt: space group Pm-3m, 2 atoms in the primitive cell, 18.26 Å³ per atom, 10.91 g/cm³", "Neighbours: Sc has 8 Pt at 2.87 Å and 6 Sc at 3.32 Å. Pt has 8 Sc at 2.87 Å and 6 Pt at 3.32 Å.", "Formation energy: −1.286 eV per atom, from hcp Sc (space group P6_3/mmc, ferromagnetic in LAK, unlike the real metal) and fcc Pt (space group Fm-3m, ferromagnetic in LAK, unlike the real metal).", "Magnetism: no moments. No lower state came from starting with parallel spins.", "Band gap (LAK): none, so it is a metal. The density of states at the Fermi level, averaged over about 0.1 eV, is 0.55 per eV per atom."]}, "run_times": {"this_calculation": ["VASP, LAK single point, 3 runs (2 atoms, light settings): from 28 s (1,024 k-points) to 56 s (1,024 k-points, spin-polarised) on 4 vCPUs (AMD EPYC), summing to 2.0 min.", "The learned potential PET-OMat, finite-difference Hessian to precondition DFT's relaxation, 2 runs (2 atoms): 8 to 12 s each on 4 vCPUs.", "VASP, LAK relaxation, 2 runs (2 atoms, 3 steps): 95 s (1,372 k-points) and 1.7 min (3,456 k-points) on 4 vCPUs (AMD EPYC).", "VASP, LAK single point with band energies (2 atoms, 1,372 k-points, bands at 118 k-points): 71 s on 4 vCPUs (AMD EPYC).", "Together these used 27 vCPU-minutes."]}}